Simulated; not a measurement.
{"material": "amorphous SiO₂/largely crystalline HfO₂ with an oxide layer of 50% Ag and 50% Tl", "family": "dipole layers between amorphous silica and largely crystalline hafnia", "design": {"dopant": "Ag", "codopant": "Tl", "share": 50}, "added_cations_1e14_per_cm2": {"Ag": 3.63, "Tl": 3.63}, "method": "Learned potentials made this structure. NEP89 quenched the two films, and PET-MAD relaxed them, and then, with every mass set to 25 u, melted the middle of the stack at 5000 K, held it at 3200 K for 4.5 ps, cooled it to 1400 K in 9 ps and then to 100 K, and relaxed it. r²SCAN at 500 eV (PAW, Γ point, dipole correction) then relaxed it for up to 12 steps, towards 0.12 eV/Å. Atoms tagged 0 stayed where the potentials put them, and those tagged 2 moved as one body. The undoped stacks' and crystalline oxides' values were calculated beforehand in the DFT code, with the same PAW files. A threshold shift is the vacuum step of a blank, which is the same stack with a layer of HfO₂, less this stack's.", "check_against_measurements": "This method missed its check: for six elements, differences between mean shifts were 0.32 V off, where 0.25 was allowed and predicting no change gives 0.44. That supports a large change's direction, and not its size. The other quantities are unchecked. No measured shift was compared for Ag. No measured shift was compared for Tl.", "limits": "There is no silicon channel, gate metal or fixed charge, and the layer was put at the interface by hand. The potentials have no explicit long-range electrostatics. PET-MAD's energies favour large dipoles more than r²SCAN's do, so it probably exaggerates differences between layers. The slab's free faces can set its gap. The melt's height is fixed by an assumed volume for each oxide, which the added thickness mostly repeats.", "note": "This is one small glass. Its step scatters from glass to glass by 0.6 to 1.2 V, depending on the layer, so only the mean of many is a prediction. A state's shares are as the DFT code divides it among the atoms, and another division would give other shares.", "zero_of_the_shifts": "The blank only adds HfO₂ to HfO₂, which should shift nothing, yet its vacuum step lies 0.26 ± 0.05 V from that of the stack with no layer, for an unknown cause. So the zero of these shifts is unsure by about that much, and those from the blank were mostly more negative than the measured ones.", "threshold_shift_of_all_cells_V": {"mean": -0.949, "standard_error": 0.081, "cells": 123, "mean_from_the_stack_with_no_layer": -0.672}, "r2SCAN": {"vacuum_step_hafnia_less_silica_eV": -0.894, "slab_gap_eV": 2.148, "highest_filled_state_shares": {"O": 0.38, "Si": 0.01, "Hf": 0.01, "Ag": 0.49, "Tl": 0.1}, "lowest_empty_state_shares": {"O": 0.31, "Si": 0.01, "Hf": 0.07, "Ag": 0.22, "Tl": 0.39}, "threshold_shift_V": 0.12, "largest_force_left_eV_per_angstrom": 0.085, "dopants": {"Ag": {"effective_coordination_number": 3.04, "oxygen_bond_angstrom": 2.284, "share_of_its_oxygens_on_Si": 0.55, "share_of_its_oxygens_on_Hf": 0.45}, "Tl": {"effective_coordination_number": 2.37, "oxygen_bond_angstrom": 2.475, "share_of_its_oxygens_on_Si": 0.33, "share_of_its_oxygens_on_Hf": 0.67}}, "Si_O_Si_bridges": 46, "oxygens_on_one_Si": 4, "O_O_bonds": 0}, "structure_from_the_learned_potentials": {"cell_angstrom": [10.5, 10.5, 29.0], "elements": "O O O O O O Si O O O O Si O Si O O O O O O Si Si O O O Si O O Si Si O O Si O O O Si Si O O O Si O Si O Si O O O O O Si Si Si O O Si Si O Si O Si O Si O O O Si O O O Si O O O Hf O O O Hf Hf Hf O O O Hf Hf O O O O O O O O O O O Hf O O Hf O Hf O Hf O O Hf Hf O O Hf O O Hf Hf Hf O O O O O Hf Hf Hf O O O O O O Hf O O O Hf Hf O O Hf Hf O O O Ag Tl Ag Tl O Tl O O Ag Tl Ag", "tags": "100011010110110101000100011010111101001101001011100110001101101100100010121122221211212212122221111112212112212121122112222121111212211211122212111111111111", "positions_angstrom": [[1.028, 6.095, 13.224], [0.661, 9.747, 8.249], [6.392, 0.08, 5.984], [7.056, 6.276, 7.874], [7.338, 3.065, 11.693], [6.564, 4.555, 9.777], [3.548, 4.322, 8.496], [2.009, 1.483, 12.823], [1.014, 5.761, 5.626], [2.371, 8.443, 9.942], [2.836, 9.485, 12.276], [2.032, 4.522, 5.925], [3.922, 7.097, 11.662], [6.411, 9.507, 10.02], [0.21, 8.219, 6.131], [8.642, 2.091, 9.553], [8.786, 9.761, 6.974], [3.794, 5.377, 9.69], [6.623, 9.384, 8.398], [3.448, 2.837, 9.143], [7.683, 5.137, 8.804], [3.546, 8.555, 11.087], [4.848, 4.446, 7.526], [6.923, 8.059, 6.048], [3.56, 4.6, 5.273], [10.249, 6.334, 9.658], [5.334, 4.857, 11.96], [0.083, 6.417, 8.037], [1.732, 9.856, 9.427], [8.781, 2.547, 7.998], [8.407, 0.208, 14.562], [2.832, 4.695, 12.019], [1.578, 0.04, 12.221], [0.285, 10.118, 13.155], [0.452, 0.403, 5.87], [0.532, 3.652, 12.334], [10.4, 6.648, 6.427], [6.131, 1.59, 6.551], [0.91, 5.579, 10.496], [8.879, 0.979, 11.98], [1.228, 3.154, 5.476], [1.246, 5.082, 12.021], [7.602, 1.926, 7.11], [0.953, 1.858, 6.437], [9.725, 7.572, 10.603], [5.069, 4.354, 5.92], [8.904, 5.474, 9.771], [4.871, 9.258, 10.498], [10.18, 1.948, 14.067], [2.431, 1.623, 7.046], [10.278, 2.245, 7.491], [1.053, 2.656, 13.507], [7.881, 1.685, 10.928], [3.51, 1.493, 8.239], [5.62, 2.829, 5.599], [5.017, 1.381, 7.705], [9.46, 0.601, 13.44], [6.829, 4.606, 11.389], [8.871, 6.285, 5.941], [4.005, 5.506, 11.294], [1.057, 0.114, 10.692], [7.275, 6.494, 6.282], [7.237, 8.308, 10.72], [8.341, 7.442, 11.565], [2.263, 4.556, 7.537], [8.531, 4.134, 7.866], [6.79, 0.526, 10.533], [10.399, 9.663, 6.803], [6.222, 5.468, 5.527], [3.064, 0.186, 9.048], [8.643, 8.093, 12.973], [7.186, 9.444, 6.863], [9.279, 9.517, 18.06], [4.037, 10.231, 23.715], [5.891, 9.494, 17.989], [9.281, 8.08, 19.593], [9.273, 2.584, 21.713], [7.533, 7.791, 23.669], [7.539, 10.233, 23.717], [5.784, 3.832, 23.297], [5.755, 2.84, 19.534], [7.536, 1.173, 22.192], [5.866, 4.277, 18.007], [7.578, 1.416, 20.035], [4.035, 2.538, 23.664], [0.509, 0.156, 18.504], [4.039, 6.418, 22.191], [9.286, 0.054, 21.903], [2.168, 6.734, 18.1], [4.034, 4.981, 23.723], [0.525, 9.202, 19.911], [2.279, 2.578, 21.712], [0.539, 4.978, 23.727], [9.281, 7.832, 21.712], [5.788, 0.055, 21.9], [7.57, 3.944, 19.855], [9.306, 4.221, 17.945], [4.06, 6.691, 19.946], [2.311, 2.835, 19.56], [5.922, 6.761, 18.021], [2.201, 4.254, 17.981], [5.789, 9.083, 23.289], [5.782, 2.581, 21.709], [4.005, 5.448, 18.209], [7.534, 4.982, 23.727], [9.294, 2.828, 19.577], [4.026, 3.96, 19.697], [0.529, 2.536, 23.668], [9.283, 3.832, 23.302], [5.764, 8.096, 19.55], [5.788, 5.302, 21.907], [4.034, 1.456, 19.949], [7.536, 6.421, 22.197], [4.024, 9.208, 19.644], [5.879, 1.486, 18.026], [2.29, 9.08, 23.29], [0.54, 6.415, 22.195], [7.538, 0.131, 18.474], [4.039, 5.77, 16.208], [2.295, 7.827, 21.705], [7.529, 2.539, 23.67], [4.043, 7.788, 23.663], [9.288, 5.306, 21.915], [2.293, 8.096, 19.564], [4.036, 1.169, 22.19], [0.528, 5.45, 18.486], [7.539, 6.667, 20.059], [7.532, 9.196, 19.896], [0.475, 1.432, 20.067], [0.545, 7.786, 23.662], [2.134, 9.481, 17.984], [2.288, 5.3, 21.905], [9.287, 9.084, 23.295], [2.146, 1.488, 18.067], [3.871, 0.11, 16.166], [0.537, 10.227, 23.72], [7.558, 5.414, 18.476], [4.064, 0.184, 18.132], [0.519, 3.961, 19.864], [2.284, 0.052, 21.901], [0.535, 1.168, 22.194], [2.285, 3.831, 23.297], [0.504, 6.681, 20.08], [5.789, 7.83, 21.705], [9.287, 6.692, 18.104], [0.134, 7.91, 13.963], [2.334, 9.036, 15.515], [2.469, 5.81, 14.806], [7.85, 2.404, 15.641], [7.694, 5.907, 11.873], [5.507, 7.261, 15.614], [9.303, 1.5, 17.994], [1.804, 3.276, 14.773], [0.48, 2.965, 16.557], [4.135, 2.343, 15.096], [7.336, 8.816, 14.6]]}, "structure_after_r2SCAN": {"cell_angstrom": [10.5, 10.5, 29.0], "elements": "O O O O O O Si O O O O Si O Si O O O O O O Si Si O O O Si O O Si Si O O Si O O O Si Si O O O Si O Si O Si O O O O O Si Si Si O O Si Si O Si O Si O Si O O O Si O O O Si O O O Hf O O O Hf Hf Hf O O O Hf Hf O O O O O O O O O O O Hf O O Hf O Hf O Hf O O Hf Hf O O Hf O O Hf Hf Hf O O O O O Hf Hf Hf O O O O O O Hf O O O Hf Hf O O Hf Hf O O O Ag Tl Ag Tl O Tl O O Ag Tl Ag", "tags": "100011010110110101000100011010111101001101001011100110001101101100100010121122221211212212122221111112212112212121122112222121111212211211122212111111111111", "positions_angstrom": [[0.835, 6.043, 13.078], [0.661, 9.747, 8.249], [6.392, 0.08, 5.984], [7.056, 6.276, 7.874], [7.335, 3.041, 11.682], [6.565, 4.539, 9.766], [3.548, 4.322, 8.496], [2.008, 1.406, 12.79], [1.014, 5.761, 5.626], [2.402, 8.411, 9.896], [2.829, 9.424, 12.249], [2.032, 4.522, 5.925], [3.927, 7.066, 11.664], [6.425, 9.487, 10.021], [0.21, 8.219, 6.131], [8.64, 2.08, 9.547], [8.786, 9.761, 6.974], [3.794, 5.375, 9.688], [6.623, 9.384, 8.398], [3.448, 2.837, 9.143], [7.683, 5.137, 8.804], [3.556, 8.515, 11.064], [4.848, 4.446, 7.526], [6.923, 8.059, 6.048], [3.56, 4.6, 5.273], [10.256, 6.311, 9.647], [5.319, 4.816, 11.948], [0.083, 6.417, 8.037], [1.749, 9.828, 9.412], [8.781, 2.547, 7.998], [8.408, 0.125, 14.524], [2.801, 4.684, 12.011], [1.563, -0.037, 12.199], [0.269, 10.03, 13.107], [0.452, 0.403, 5.87], [0.524, 3.545, 12.208], [10.4, 6.648, 6.427], [6.131, 1.59, 6.551], [0.918, 5.491, 10.402], [8.869, 0.929, 11.95], [1.228, 3.154, 5.476], [1.197, 5.007, 11.942], [7.602, 1.926, 7.11], [0.953, 1.858, 6.437], [9.764, 7.536, 10.619], [5.069, 4.354, 5.92], [8.892, 5.484, 9.772], [4.889, 9.22, 10.498], [10.183, 1.872, 14.01], [2.431, 1.623, 7.046], [10.278, 2.245, 7.491], [1.04, 2.595, 13.418], [7.877, 1.661, 10.917], [3.51, 1.493, 8.239], [5.62, 2.829, 5.599], [5.017, 1.381, 7.705], [9.459, 0.512, 13.398], [6.82, 4.584, 11.379], [8.871, 6.285, 5.941], [3.988, 5.478, 11.296], [1.048, 0.05, 10.674], [7.275, 6.494, 6.282], [7.282, 8.302, 10.705], [8.366, 7.416, 11.563], [2.263, 4.556, 7.537], [8.531, 4.134, 7.866], [6.774, 0.514, 10.522], [10.399, 9.663, 6.803], [6.222, 5.468, 5.527], [3.064, 0.186, 9.048], [8.654, 8.062, 12.977], [7.186, 9.444, 6.863], [9.116, 9.383, 17.884], [3.871, 10.104, 23.529], [5.727, 9.358, 17.81], [9.116, 7.949, 19.407], [9.108, 2.457, 21.528], [7.368, 7.664, 23.484], [7.373, 10.106, 23.532], [5.619, 3.705, 23.112], [5.596, 2.714, 19.351], [7.37, 1.046, 22.007], [5.701, 4.145, 17.831], [7.412, 1.293, 19.843], [3.869, 2.411, 23.479], [0.336, 0.019, 18.336], [3.874, 6.291, 22.006], [9.12, -0.073, 21.718], [2.002, 6.617, 17.921], [3.868, 4.854, 23.537], [0.352, 9.077, 19.74], [2.114, 2.451, 21.526], [0.374, 4.851, 23.542], [9.116, 7.705, 21.526], [5.622, -0.072, 21.714], [7.402, 3.822, 19.681], [9.139, 4.093, 17.778], [3.9, 6.561, 19.763], [2.151, 2.713, 19.384], [5.787, 6.638, 17.852], [2.059, 4.133, 17.815], [5.623, 8.956, 23.104], [5.616, 2.454, 21.524], [3.849, 5.32, 18.033], [7.369, 4.856, 23.541], [9.13, 2.705, 19.389], [3.87, 3.829, 19.527], [0.364, 2.409, 23.482], [9.118, 3.706, 23.116], [5.611, 7.964, 19.375], [5.622, 5.175, 21.722], [3.86, 1.324, 19.765], [7.37, 6.294, 22.012], [3.872, 9.073, 19.474], [5.704, 1.354, 17.849], [2.124, 8.953, 23.104], [0.374, 6.288, 22.009], [7.375, -0.003, 18.29], [3.912, 5.703, 16.046], [2.13, 7.7, 21.52], [7.363, 2.413, 23.484], [3.878, 7.662, 23.477], [9.122, 5.179, 21.729], [2.129, 7.966, 19.391], [3.87, 1.042, 22.004], [0.365, 5.325, 18.301], [7.387, 6.541, 19.879], [7.372, 9.076, 19.711], [0.306, 1.307, 19.883], [0.379, 7.659, 23.476], [1.98, 9.367, 17.846], [2.122, 5.173, 21.719], [9.121, 8.958, 23.109], [1.97, 1.372, 17.883], [3.708, -0.042, 16.009], [0.372, 10.1, 23.535], [7.398, 5.282, 18.303], [3.929, 0.046, 17.979], [0.357, 3.841, 19.68], [2.118, -0.075, 21.716], [0.369, 1.041, 22.009], [2.12, 3.705, 23.112], [0.339, 6.556, 19.892], [5.623, 7.704, 21.52], [9.129, 6.566, 17.918], [0.004, 7.774, 14.186], [2.148, 8.936, 15.439], [2.274, 5.806, 14.705], [7.878, 2.389, 15.512], [7.683, 5.886, 11.868], [5.358, 7.237, 15.483], [9.132, 1.374, 17.807], [1.784, 3.278, 14.647], [0.523, 2.722, 16.448], [4.08, 2.232, 14.96], [7.218, 8.772, 14.487]]}, "run_times": ["melt and quench of 2 cells with the learned potential PET-MAD, 64 runs (156 atoms): 1,989 to 6,281 s each on 4 vCPUs (AMD EPYC, Intel Xeon).", "r²SCAN relaxation, 124 runs (156 atoms): 122 to 889 s each on 16 vCPUs (AMD EPYC, Intel Xeon).", "HSE06 single point, 4 runs (156 atoms): 450 to 810 s each on 16 vCPUs (AMD EPYC, Intel Xeon)."]}